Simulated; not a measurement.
{"formula": "MgTe0.622Se0.378", "space_group": "F-43m", "property": "random alloy", "of": {"alloy": "MgTe1-xSex", "x": 0.378}, "method": {"name": "r²SCAN+rVV10 on a special quasirandom cell of 90 atoms, at 0 K and without the entropy of mixing; the gap is HSE06's without spin–orbit coupling, self-consistent on one k-point, plus what a dense mesh adds in the end members, and with degenerate band edges averaged", "program": "The DFT code, and icet 4.0 for the arrangement", "known_error": "In our tests on 14 alloys of tetrahedral semiconductors, the gap (with spin–orbit coupling, where that was calculated) was on average 0.2 eV narrower than the measured one (mostly at low temperature); outside the nitrides the bowing was on average 0.1 eV off, and usually too small; and six alloys' interaction parameters lay on average 0.03 eV from those fitted to phase diagrams, usually above."}, "notes": ["Among measured and predicted phases the hull is of MgTe (P6_3mc) and MgSe (Fm-3m), and lies 10 meV per atom below the end members in this structure, from which the mixing energy is taken.", "The distances are means over each shared site's 4 nearest atoms.", "The formation energy is relative to hcp Mg, trigonal Se and trigonal Te."], "structure": {"cell": {"a": 6.242}, "sites": [["Mg", "4a", 0, 0, 0], [{"Te": 0.622, "Se": 0.378}, "4c", 0.25, 0.25, 0.25]], "relaxed_in": "r²SCAN+rVV10", "starting_structure": "one between the relaxed MgTe and MgSe, both begun in the structure of MgTe, which is a calculated one from the Open Quantum Materials Database"}, "values": {"band_gap_eV": 3.09, "band_gap_with_spin_orbit_eV": 2.88, "gap_type": "direct", "valence_top_at": "Γ", "conduction_bottom_at": "Γ", "gaps_to_the_conduction_edge_at_other_points_eV": {"X": 3.53}, "bowing_at_this_x_eV": 1.57, "end_members_gaps_in_this_structure_eV": {"MgTe": 3.33, "MgSe": 3.67}, "mixing_energy_meV_per_atom": 14.4, "interaction_parameter_eV_per_shared_site": 0.122, "formation_energy_eV_per_atom": -1.173, "density_g_per_cm3": 3.65, "volume_Å3_per_atom": 30.4, "volume_above_vegards_law_percent": -0.3, "mean_nearest_neighbour_distances_Å": {"Mg–Te": 2.77, "Mg–Se": 2.6}}, "ground_state": {"method": "r²SCAN+rVV10", "program": "dft", "energy_above_hull_meV_per_atom": 24}, "notes_on_the_results": {"notes": ["The gap with spin–orbit coupling is HSE06's, less the 0.21 eV that the coupling takes from r²SCAN+rVV10's gap in this cell.", "The structure is the supercell's average, in MgTe's symmetry, and the atoms lie up to 0.31 Å from its sites. A learned potential took the relaxation's first steps, and DFT finished it."]}, "run_times": {"this_property": ["r²SCAN+rVV10 single point, 3 runs (2 atoms): from 2 s (5×5×5 k-mesh) to 6 s (8×8×8 k-mesh) on 4 vCPUs, summing to 12 s.", "r²SCAN+rVV10 relaxation (2 atoms, 5×5×5 k-mesh, 4 steps): 3 s on 4 vCPUs (Intel Xeon 6975P-C).", "r²SCAN+rVV10 single point with band energies, 2 runs (2 atoms, 5×5×5 k-mesh): 2 s (bands at 47 k-points) and 2 s (bands at 11 k-points) on 4 vCPUs (AMD EPYC).", "r²SCAN+rVV10+SOC single point with band energies, 2 runs (2 atoms, 5×5×5 k-mesh): 3 s (bands at 8 k-points) and 3 s (with a search for the band edges over many further k-points) on 4 vCPUs (AMD EPYC).", "The learned potential PET-MAD, first guess at the structure, which DFT may not use (2 atoms): 12 s on 4 vCPUs (AMD EPYC).", "r²SCAN+rVV10 single point, 4 runs (2 atoms): from 4 s (9×9×9 k-mesh) to 10 s (360 k-points) on 4 vCPUs, summing to 27 s.", "r²SCAN+rVV10 relaxation (2 atoms, 6×6×6 k-mesh, 4 steps): 5 s on 4 vCPUs (Intel Xeon).", "r²SCAN+rVV10 relaxation (90 atoms, 2×2×2 k-mesh, 4 steps): 3.4 min on 16 vCPUs (Intel Xeon).", "r²SCAN+rVV10 single point with band energies, 4 runs (2 atoms): from 3 s (6×6×6 k-mesh, bands at 2 k-points) to 5 s (45 k-points, bands at 3 k-points) on 4 vCPUs (Intel Xeon), summing to 16 s.", "r²SCAN+rVV10 single point with band energies (90 atoms, 1 k-point, bands at 4 k-points): 56 s on 16 vCPUs (Intel Xeon).", "The learned potential PET-MAD, relaxations of the shaken end members, with the choice of their supercell (90 atoms): 52 s on 4 vCPUs (AMD EPYC).", "HSE06 single point with band energies, 4 runs (2 atoms, bands at 3 k-points): from 6 s (4×4×4 k-mesh) to 11 s (45 k-points) on 16 vCPUs (Intel Xeon), summing to 32 s.", "icet and the learned potential PET-MAD, search for a special quasirandom structure, and its relaxation to start DFT from (90 atoms): 54 s on 4 vCPUs (AMD EPYC).", "r²SCAN+rVV10+SOC single point with band energies, 2 runs (2 atoms, 45 k-points, bands at 3 k-points): 7 to 8 s each on 4 vCPUs (Intel Xeon).", "r²SCAN+rVV10+SOC single point with band energies (90 atoms, 1 k-point, bands at 1 k-point): 2.7 min on 16 vCPUs (Intel Xeon).", "HSE06 single point with unfolded bands (90 atoms, 1 k-point, bands at 2 k-points): 32 min on 32 vCPUs (Intel Xeon).", "Together these used 19 vCPU-hours.", "Of these, the runs added for a random alloy's supercell (methods run: r²SCAN+rVV10, a learned potential, HSE06, r²SCAN+rVV10+SOC) used 19 vCPU-hours.", "A calculation may also rest on runs that weren't added for it.", "Its runs, timed or not, include those on its pure end members."]}}